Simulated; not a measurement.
{"material": "amorphous Si₈₅Sr₁₅ oxynitride with 62% N", "family": "silicate glasses and oxynitrides", "design": {"base": "Si", "second": "Sr", "second_percent": 15, "third": null, "third_percent": 0, "fourth": null, "fourth_percent": 0, "nitrogen": 62}, "nominal_atomic_percent": {"N": 36.3, "O": 22.25, "Si": 35.24, "Sr": 6.22}, "method": "One cell of this glass, which learned potentials quenched from the melt and DFT then relaxed. One cell's values scatter about the glass's. Springs kept the hot anions from pairing. So fast a quench leaves more disorder than a real glass has, and the composition may really crystallise or unmix. VASP then calculated the cells in r²SCAN+rVV10 at one k-point, without spin. A cell counts as relaxed if no force is over 0.15 eV/Å. A learned potential proposes how the ions follow a strain or a field, and directions in which it slides are pinned. That can leave one cell's modulus a fifth too high. The moduli are Voigt's averages, an upper bound. Neighbours are counted within 1.32 times the cation's usual distance to its three nearest anions, and their means are over the cations. The mean bond length averages each kind of bond's median. The formation energy is from the elements' crystals and molecules, whose runs had their own cutoff and k-meshes, with no correction. The electrons' responses are plain r²SCAN's. The spectrum is of independent electrons on a finer mesh, with the empty bands raised by HSE06's shift. Tauc's line is fitted where α is 30,000 to 200,000 per cm, and no gap is given where it ends well below the cells' lowest transitions. The index is at 633 nm, from ε∞ in a finite field, with that spectrum's dispersion.", "check_against_measurements": {"summary": "Against measurements on dense films and bulk glasses of oxides and oxynitrides, this method's mean error, and its root-mean-square error in a change, were: density 1% low and 5% (45 cases); Young's modulus 18% low and 21% (29 cases); index 1% high and 3% (34 cases); dielectric constant κ 3% low and 37% (76 cases); Tauc gap 13% low and 23% (31 cases, and 1 with no value). Over amorphous materials of all sorts, they were 1% high and 2% for 50 bond lengths, and 1% high and 13% for 53 coordination numbers. No formation energy or thermal conductivity was compared.", "properties": {"density": {"bar": "met", "least_change_taken_as_resolved": "12%"}, "Young's modulus": {"bar": "missed, with an error in a change of 21% (23% among films), against a bar of 11% and 64% for predicting no change", "least_change_taken_as_resolved": "26%"}, "refractive index": {"bar": "missed, with an error in a change of 4.1% among films, against a bar of 3.5% and 19% for predicting no change", "least_change_taken_as_resolved": "7%"}, "dielectric constant κ": {"bar": "missed, with an error in a change of 37% (45% among films), against a bar of 15% and 90% for predicting no change", "least_change_taken_as_resolved": "45%"}, "Tauc gap": {"bar": "missed, with an error in a change of 23%, against a bar of 9% and 39% for predicting no change", "least_change_taken_as_resolved": "26%"}, "mean bond length": {"bar": "missed, with an error in a change of 2.7% among films, against a bar of 2% and 22% for predicting no change", "least_change_taken_as_resolved": "4%"}, "mean coordination number": {"bar": "missed, with an error in a change of 13% (15% among films), against a bar of 10% and 69% for predicting no change", "least_change_taken_as_resolved": "17%"}}}, "atoms_in_the_cell": {"N": 36, "O": 22, "Si": 35, "Sr": 6}, "density_g_per_cm3": 3.097, "youngs_modulus_gpa": 134.715, "mean_coordination": 4.39, "mean_bond_length_angstrom": 1.936, "formation_energy_ev_per_atom": -1.789, "static_dielectric_constant": 8.804, "refractive_index": 1.838, "tauc_gap_ev": 4.576, "bulk_modulus_gpa": 96.135, "shear_modulus_gpa": 53.186, "electronic_dielectric_constant": 3.294, "hse06_gap_between_levels_at_gamma_ev": 3.564, "failures": [], "structure_from_the_learned_potential": {"cubic_cell_side_angstrom": 10.842, "positions_angstrom": {"N": [[3.071, 3.979, 1.045], [2.73, 5.14, 9.059], [4.285, 1.751, 1.471], [6.866, 5.945, 0.617], [8.293, 2.456, 2.959], [2.671, 3.107, 3.551], [0.828, 7.314, 2.308], [2.882, 8.176, 8.931], [7.058, 0.566, 1.177], [2.625, 4.104, 6.302], [0.512, 5.575, 7.349], [4.396, 2.269, 5.659], [5.2, 6.86, 9.243], [0.984, 8.697, 7.069], [6.56, 7.991, 6.231], [3.815, 9.24, 6.489], [7.542, 4.885, 9.352], [7.977, 5.513, 6.737], [4.854, 5.027, 5.049], [6.063, 0.052, 6.046], [9.225, 5.937, 2.159], [1.978, 8.832, 4.345], [10.538, 0.903, 8.061], [1.625, 1.521, 5.874], [2.31, 5.984, 4.426], [5.787, 3.903, 2.532], [10.814, 7.45, 5.056], [5.858, 9.141, 10.742], [1.436, 1.628, 1.088], [0.56, 5.162, 0.206], [6.574, 6.563, 3.325], [8.359, 2.753, 8.076], [7.523, 7.705, 8.891], [9.729, 2.117, 5.616], [5.869, 3.72, 7.502], [5.938, 1.314, 3.611]], "O": [[2.513, 9.059, 0.918], [9.699, 1.138, 1.006], [5.672, 9.67, 8.264], [4.753, 8.273, 4.217], [0.577, 8.349, 10.659], [3.821, 10.794, 4.319], [6.853, 3.408, 4.974], [5.43, 9.927, 2.204], [10.616, 10.41, 5.208], [1.422, 2.877, 8.281], [2.795, 6.663, 0.233], [9.408, 7.73, 7.181], [0.157, 1.328, 3.422], [3.573, 6.529, 6.942], [7.801, 8.379, 1.488], [8.154, 3.075, 0.389], [5.663, 3.517, 10.719], [2.281, 0.045, 8.131], [0.822, 4.808, 2.773], [3.931, 5.666, 2.662], [0.182, 10.046, 1.957], [7.444, 9.01, 3.933]], "Si": [[3.347, 5.528, 5.691], [7.47, 4.238, 7.757], [5.575, 9.41, 6.661], [5.355, 5.314, 3.436], [5.04, 0.852, 4.985], [5.476, 3.651, 5.919], [7.779, 6.724, 1.922], [2.776, 2.708, 5.294], [0.616, 9.043, 5.414], [2.527, 9.282, 7.637], [6.76, 2.799, 3.465], [1.302, 7.25, 3.968], [6.431, 7.938, 4.453], [9.488, 1.948, 7.24], [5.506, 0.709, 2.094], [7.814, 7.117, 7.178], [6.77, 9.641, 1.157], [3.556, 9.254, 4.799], [3.659, 6.553, 8.573], [5.973, 8.464, 9.289], [0.937, 8.753, 1.449], [0.244, 0.853, 1.877], [1.737, 4.477, 7.731], [2.462, 4.794, 3.118], [4.749, 3.4, 1.213], [2.207, 5.111, 10.743], [2.22, 8.069, 10.444], [7.128, 4.282, 0.019], [1.302, 1.306, 7.62], [2.663, 2.389, 1.857], [0.053, 7.033, 6.771], [10.836, 5.801, 1.694], [0.164, 1.202, 5.024], [8.263, 1.788, 1.453], [6.818, 6.346, 9.736]], "Sr": [[5.924, 1.478, 8.456], [8.145, 0.213, 4.552], [10.445, 2.995, 10.128], [9.261, 4.595, 4.587], [4.561, 7.734, 1.59], [9.916, 9.338, 8.917]]}}, "structure_relaxed_by_dft": {"cubic_cell_side_angstrom": 10.824, "positions_angstrom": {"N": [[3.066, 3.97, 1.048], [2.731, 5.127, 9.041], [4.285, 1.746, 1.464], [6.862, 5.94, 0.617], [8.294, 2.462, 2.955], [2.664, 3.095, 3.55], [0.821, 7.294, 2.299], [2.894, 8.168, 8.922], [7.062, 0.554, 1.19], [2.621, 4.099, 6.288], [0.501, 5.551, 7.348], [4.397, 2.264, 5.663], [5.207, 6.848, 9.214], [0.989, 8.675, 7.063], [6.552, 7.98, 6.22], [3.807, 9.233, 6.477], [7.548, 4.88, 9.339], [7.973, 5.504, 6.729], [4.842, 5.017, 5.034], [6.064, 0.047, 6.024], [9.21, 5.915, 2.165], [1.972, 8.818, 4.328], [10.51, 0.9, 8.05], [1.621, 1.513, 5.869], [2.31, 5.973, 4.411], [5.786, 3.898, 2.523], [10.793, 7.427, 5.052], [5.843, 9.112, 10.735], [1.441, 1.617, 1.074], [0.556, 5.162, 0.19], [6.564, 6.55, 3.32], [8.335, 2.747, 8.072], [7.524, 7.702, 8.879], [9.705, 2.111, 5.607], [5.856, 3.733, 7.494], [5.939, 1.315, 3.599]], "O": [[2.51, 9.049, 0.932], [9.692, 1.147, 0.991], [5.682, 9.669, 8.253], [4.743, 8.253, 4.211], [0.572, 8.337, 10.64], [3.816, 10.785, 4.303], [6.849, 3.406, 4.966], [5.419, 9.903, 2.207], [10.588, 10.387, 5.202], [1.442, 2.857, 8.279], [2.802, 6.651, 0.234], [9.393, 7.721, 7.171], [0.149, 1.332, 3.416], [3.561, 6.524, 6.933], [7.803, 8.362, 1.483], [8.135, 3.07, 0.395], [5.649, 3.516, 10.689], [2.287, 0.05, 8.126], [0.821, 4.796, 2.761], [3.928, 5.652, 2.644], [0.17, 10.031, 1.962], [7.432, 8.99, 3.912]], "Si": [[3.342, 5.524, 5.68], [7.461, 4.233, 7.747], [5.569, 9.399, 6.65], [5.348, 5.305, 3.428], [5.04, 0.855, 4.971], [5.47, 3.653, 5.911], [7.768, 6.71, 1.924], [2.775, 2.699, 5.288], [0.614, 9.023, 5.408], [2.524, 9.266, 7.63], [6.759, 2.8, 3.458], [1.292, 7.23, 3.957], [6.42, 7.92, 4.448], [9.456, 1.939, 7.228], [5.495, 0.703, 2.092], [7.803, 7.106, 7.167], [6.763, 9.62, 1.158], [3.546, 9.244, 4.787], [3.661, 6.542, 8.565], [5.97, 8.456, 9.274], [0.931, 8.738, 1.455], [0.247, 0.854, 1.872], [1.74, 4.462, 7.717], [2.461, 4.778, 3.106], [4.746, 3.398, 1.208], [2.208, 5.099, 10.723], [2.219, 8.059, 10.43], [7.117, 4.282, 0.02], [1.291, 1.298, 7.611], [2.66, 2.377, 1.858], [0.052, 7.018, 6.767], [10.816, 5.784, 1.681], [0.164, 1.199, 5.018], [8.257, 1.784, 1.452], [6.824, 6.34, 9.719]], "Sr": [[5.778, 1.52, 8.422], [8.144, 0.21, 4.511], [10.396, 3.015, 10.09], [9.258, 4.577, 4.583], [4.544, 7.722, 1.598], [9.851, 9.317, 8.927]]}}, "run_times": ["melt and quench on the learned potential PET-MAD-S 1.6 (with VASP's single points, to correct its pressure), 6 runs (99 to 101 atoms): 4,433 to 7,706 s each on 4 vCPUs (AMD EPYC, Intel Xeon).", "r²SCAN+rVV10 relaxation in VASP, 6 runs (99 to 101 atoms): 274 to 1,315 s each on 16 vCPUs (AMD EPYC, Intel Xeon).", "r²SCAN response to a field in VASP, 4 runs (99 atoms): 611 to 1,032 s each on 16 vCPUs (AMD EPYC, Intel Xeon).", "r²SCAN+rVV10 force constants in VASP, 4 runs (99 atoms): 481 to 668 s each on 16 vCPUs (AMD EPYC, Intel Xeon).", "r²SCAN+rVV10 elastic constants in VASP, 6 runs (99 to 101 atoms): 609 to 960 s each on 16 vCPUs (AMD EPYC, Intel Xeon).", "HSE06 levels in VASP, 4 runs (99 atoms): 109 to 138 s each on 16 vCPUs (AMD EPYC, Intel Xeon).", "r²SCAN optical spectrum in VASP, 4 runs (99 atoms): 340 to 716 s each on 16 vCPUs (AMD EPYC, Intel Xeon)."]}